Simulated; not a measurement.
{"subject": "A step of wet etching: the Si–O bond of Si(OH)₃–OSi(OH)₃, attacked in water by NH₃, with 3 further water molecules", "context": "The cluster is a free molecule that stands for one site of SiO₂, with no lattice to hold it. The etchant is met in ammonia and the SC-1 clean. Clusters and etchants are crossed systematically, so this needn't be a workable etch, and one step's rate isn't a film's etch rate.", "cluster_smiles": "O[Si](O)(O)[O:2][Si:1](O)(O)O", "etchant_smiles": "[NH3:3]", "numbered_atoms": "1 is the centre, 2 leaves it, and 3 or an atom like it attacks. Protons on N, O, S and halogens are free to move, so the names are of the starting forms.", "total_charge": 0, "method": {"search": "A learned potential (OrbMol-v2), with a correction for the solvent that we fitted to DFT, searched at random for the complexes, intermediates and saddles, with protons passing directly or by way of the other molecules. It kept only paths on which the named etchant breaks the named bond, though a water may bind the centre too, and which leave the cluster's other bonds whole. So an attack by another of the molecules, on another bond or on a capping group may be faster. Most of that search ran on a quicker network that we taught to copy the potential, which then refined the lowest. All structures are closed shells, so no path by way of radicals, or of the solid's own electrons and holes, was searched.", "structures_and_vibrations": "B3LYP-D4 in PySCF, in a C-PCM continuum of water with SMD's radii (but at least 2 Å for metals), then converged the lowest candidates, followed each saddle downhill to both its ends by relaxations in short steps, and gave the vibrations, by differences of its forces. Its basis is def2-SVP on H to F, and def2-TZVP on heavier atoms without the main groups' f functions, with diffuse functions on N, chalcogens and halogens. Every structure, vibration and energy here is from DFT or beyond. ", "energies": "Final energies are single points by PySCF, in the def2-TZVPD basis with density fitting, in SMD's continuum of water at 25 °C, with SMD18's radii for Br and I and at least 2 Å for each metal. Elements past Kr have def2's scalar-relativistic core potentials, and there is no other relativity, no spin–orbit coupling and no counterpoise correction. The second continuum is C-PCM, with 1.2 times the van der Waals radii (1.32 Å for H, and at least 2.4 Å for metals) and no surface tensions. The values in a vacuum are on the same structures. There most ions with two or more negative charges don't bind their last electrons, which only the basis holds in. CCSD(T) is a composite estimate of its basis limit in a vacuum, with ωB97M-V's solvation energy added: Hartree–Fock in quadruple zeta, MP2's correlation extrapolated from triple and quadruple zeta (both by PySCF), and Psi4's DLPNO-CCSD(T) less its local MP2 in triple zeta, with its normal cut-offs, but for a tight one on pairs and looser ones on triples. The bases are jun-cc-pV(n+d)Z for H, B to F and Al to Cl, cc-pwCVnZ for the d block, and aug-cc-pwCVnZ less its highest diffuse shell for the heavier p block, with core potentials from Cu on. The d block's outer cores and the heavier p block's d shells are correlated, and other cores are frozen. On 14 small reactions of ours, the local approximation was 0.014 eV (0.6% of their mean size) from canonical CCSD(T) on average, and at most 0.04 eV (3%), and bound every complex a little too weakly.", "charges_and_bond_orders": "Charges, Wiberg's bond orders (both in intrinsic atomic orbitals) and frontier levels are ωB97M-V's in SMD. Atoms are numbered by their lines in that point's own structure, and angles are in degrees.", "free_energies": "A free energy adds to each method's energy the zero-point and thermal terms of a rigid rotor and harmonic oscillator, with Grimme's free-rotor entropy for soft modes, at 1 mol/L. Each state is the lowest arrangement that was found for it, with no symmetry number or entropy of conformers, so values are for one bond. Changes of conformer and of hydrogen bonds, the moves of protons away from an intermediate's centre or within the reactants' and products' complexes, and a metal's uptake of water are all taken to be fast.", "barriers_and_rates": "The barrier is the largest rise in free energy along the path, from the separate reactants, their complex, or any intermediate that is reached before that rise's top. B3LYP-D4, with estimated thermal terms, judges which minima off the path are so reached. But where such a minimum seemed deep enough to raise the barrier, and its way in lay within about 30 kJ/mol of that top, ωB97M-V at 25 °C settles it for all methods. Every method's barrier is along the path that is lowest by ωB97M-V, which needn't be its own lowest. Rates are Eyring's, with no tunnelling or recrossing. The continuum is that of pure water at 25 °C at every temperature, which is a rough stand-in for a hot or concentrated bath, and its own entropy is counted in the energy. Bringing molecules together costs a gas's entropy here, so a barrier from the separate reactants probably grows too fast with temperature, by roughly 15 kJ/mol in 100 K, and these rates give no reliable activation energy."}, "known_errors": "These calculations missed their check against measurements, in every method. On 31 measured rates of molecules in water, ωB97M-V's barriers are 13 kJ/mol (17%) off on average, which is over a hundredfold in rate. It orders 49 of 53 clearly different pairs of molecules' rates rightly, but its differences are about as far off as the measured ones are large. Against 19 etch rates of Si, Ge and their compounds, each taken as one site's barrier, it's 27 kJ/mol (30%) off, and orders only 16 of 21 clear pairs rightly, so it doesn't predict selectivities. Its 22 activation energies are 30 kJ/mol (51%) too low on average. No molecule tested an oxidation, fluoride's attack on Si, or any bond of Si or Ge but Si–O, and nothing tested HfO₂, ZrO₂, a low-k film or any III–V compound but AlN. For Si–O bonds, ωB97M-V's barriers are 13 kJ/mol (19%) too high on average for four methylsiloxanes with H₃O⁺ and OH⁻, but 30 (30%) too low against six etch rates of silica. In our own tests, three new searches in place of the one, with an earlier and less thorough way of following them up, moved 102 barriers by 4 kJ/mol (6%) on average, 13 of them by over 10, and by at most 26. Converging and vibrating the structures again in a triple-zeta basis on every atom moved 21 smaller cases' barriers by 1.2 kJ/mol (1.4%) on average, and by at most 4. The forces leave out the grid's response. Adding it, on a finer grid, moved 34 structures' free energies by 0.3 kJ/mol on average (0.4% of a typical barrier), and by at most 3.", "separate_reactants": {"about": "The zero of every level is the cluster alone at 1 mol/L, and the etchant together with its waters at 1 mol/L, each in the continuum.", "cluster": {"centre": "Si6", "centre's_charge": 1.98, "centre's_neighbours": [{"atoms": "Si6–O5", "group": "O(Si), which leaves", "length_ang": 1.624, "bond_order": 0.7, "charge": -1.03, "hydrogen_bonds_accepted": 0}, {"atoms": "Si6–O7", "group": "OH", "length_ang": 1.631, "bond_order": 0.75, "charge": -0.92, "hydrogen_bonds_accepted": 0, "angle_from_the_leaving_atom": 113}, {"atoms": "Si6–O8", "group": "OH", "length_ang": 1.633, "bond_order": 0.75, "charge": -0.92, "hydrogen_bonds_accepted": 0, "angle_from_the_leaving_atom": 106}, {"atoms": "Si6–O9", "group": "OH", "length_ang": 1.634, "bond_order": 0.76, "charge": -0.92, "hydrogen_bonds_accepted": 0, "angle_from_the_leaving_atom": 110}], "highest_filled_eV": -11.518, "lowest_empty_eV": 0.468}, "etchant_with_its_waters": {"molecules": "NH₃ + 3 H₂O", "highest_filled_eV": -10.594, "imaginary_modes_counted_as_real_per_cm": ["14i"]}}, "mechanism": "associative: the centre takes a new group, and the bond breaks afterwards", "lowest_path_found": [{"point": "the reactants' complex", "molecules": "Si₂H₅O₇⁻ + NH₄⁺ + 3 H₂O", "free_energy_at_25_C_kJ_per_mol": {"ωB97M-V": 12.2, "PBE0-D3(BJ)": 1.0, "r²SCAN-D4": -2.9, "LC-ωPBE-D3(BJ)": 11.7, "ωB97M-V in C-PCM": 11.8}, "energy_without_thermal_terms_by_ωB97M-V_kJ_per_mol": -73.5, "centre": "Si6", "centre's_charge": 1.94, "centre's_neighbours": [{"atoms": "Si6–O5", "group": "O(Si), which leaves", "length_ang": 1.623, "bond_order": 0.73, "charge": -1.03, "hydrogen_bonds_accepted": 0}, {"atoms": "Si6–O7", "group": "OH", "length_ang": 1.631, "bond_order": 0.76, "charge": -0.94, "hydrogen_bonds_accepted": 0, "angle_from_the_leaving_atom": 112}, {"atoms": "Si6–O8", "group": "OH", "length_ang": 1.638, "bond_order": 0.75, "charge": -0.92, "hydrogen_bonds_accepted": 0, "angle_from_the_leaving_atom": 105}, {"atoms": "Si6–O9", "group": "OH", "length_ang": 1.639, "bond_order": 0.74, "charge": -0.92, "hydrogen_bonds_accepted": 1, "angle_from_the_leaving_atom": 110}]}, {"point": "saddle 1", "what": "Between the two ends of its descents, Si6–N10 forms.", "unstable_mode_per_cm": "187i", "that_mode_mostly_changes": ["Si6–N10"], "free_energy_at_25_C_kJ_per_mol": {"ωB97M-V": 43.2, "PBE0-D3(BJ)": 40.7, "r²SCAN-D4": 38.4, "LC-ωPBE-D3(BJ)": 46.5, "ωB97M-V in C-PCM": 39.8}, "energy_without_thermal_terms_by_ωB97M-V_kJ_per_mol": -39.6, "centre": "Si6", "centre's_charge": 1.9, "centre's_neighbours": [{"atoms": "Si6–O5", "group": "O(Si), which leaves", "length_ang": 1.631, "bond_order": 0.69, "charge": -1.02, "hydrogen_bonds_accepted": 0}, {"atoms": "Si6–O7", "group": "OH", "length_ang": 1.661, "bond_order": 0.71, "charge": -0.89, "hydrogen_bonds_accepted": 1, "angle_from_the_leaving_atom": 119}, {"atoms": "Si6–O8", "group": "OH", "length_ang": 1.689, "bond_order": 0.64, "charge": -0.89, "hydrogen_bonds_accepted": 1, "angle_from_the_leaving_atom": 97}, {"atoms": "Si6–O9", "group": "OH", "length_ang": 1.647, "bond_order": 0.75, "charge": -0.9, "hydrogen_bonds_accepted": 0, "angle_from_the_leaving_atom": 118}, {"atoms": "Si6–N10", "group": "NH₃", "length_ang": 2.399, "bond_order": 0.23, "charge": -0.81, "hydrogen_bonds_accepted": 0, "angle_from_the_leaving_atom": 81}]}, {"point": "intermediate 1", "what": "an adduct", "molecules": "Si₂H₉NO₇ + 3 H₂O", "free_energy_at_25_C_kJ_per_mol": {"ωB97M-V": 29.1, "PBE0-D3(BJ)": 26.7, "r²SCAN-D4": 24.1, "LC-ωPBE-D3(BJ)": 28.8, "ωB97M-V in C-PCM": 29.9}, "energy_without_thermal_terms_by_ωB97M-V_kJ_per_mol": -61.7, "centre": "Si6", "centre's_charge": 1.86, "centre's_neighbours": [{"atoms": "Si6–O5", "group": "O(Si), which leaves", "length_ang": 1.736, "bond_order": 0.59, "charge": -1.04, "hydrogen_bonds_accepted": 0}, {"atoms": "Si6–O7", "group": "OH", "length_ang": 1.673, "bond_order": 0.71, "charge": -0.92, "hydrogen_bonds_accepted": 0, "angle_from_the_leaving_atom": 94}, {"atoms": "Si6–O8", "group": "OH", "length_ang": 1.685, "bond_order": 0.67, "charge": -0.9, "hydrogen_bonds_accepted": 1, "angle_from_the_leaving_atom": 96}, {"atoms": "Si6–O9", "group": "OH", "length_ang": 1.677, "bond_order": 0.7, "charge": -0.93, "hydrogen_bonds_accepted": 0, "angle_from_the_leaving_atom": 95}, {"atoms": "Si6–N10", "group": "NH₃", "length_ang": 1.982, "bond_order": 0.41, "charge": -0.76, "hydrogen_bonds_accepted": 0, "angle_from_the_leaving_atom": 179}]}, {"point": "saddle 2", "what": "Between the two ends of its descents, Si6–O5 breaks.", "unstable_mode_per_cm": "66i", "that_mode_mostly_changes": ["O5–Si6"], "free_energy_at_25_C_kJ_per_mol": {"ωB97M-V": 100.2, "PBE0-D3(BJ)": 92.2, "r²SCAN-D4": 85.2, "LC-ωPBE-D3(BJ)": 100.0, "ωB97M-V in C-PCM": 100.1}, "energy_without_thermal_terms_by_ωB97M-V_kJ_per_mol": 15.1, "centre": "Si6", "centre's_charge": 1.9, "centre's_neighbours": [{"atoms": "Si6–O5", "group": "O(Si), which leaves", "length_ang": 2.655, "bond_order": 0.12, "charge": -1.04, "hydrogen_bonds_accepted": 2}, {"atoms": "Si6–O7", "group": "OH", "length_ang": 1.614, "bond_order": 0.82, "charge": -0.92, "hydrogen_bonds_accepted": 0, "angle_from_the_leaving_atom": 83}, {"atoms": "Si6–O8", "group": "OH", "length_ang": 1.629, "bond_order": 0.76, "charge": -0.91, "hydrogen_bonds_accepted": 1, "angle_from_the_leaving_atom": 81}, {"atoms": "Si6–O9", "group": "OH", "length_ang": 1.617, "bond_order": 0.81, "charge": -0.92, "hydrogen_bonds_accepted": 0, "angle_from_the_leaving_atom": 84}, {"atoms": "Si6–N10", "group": "NH₃", "length_ang": 1.859, "bond_order": 0.51, "charge": -0.78, "hydrogen_bonds_accepted": 0, "angle_from_the_leaving_atom": 179}]}, {"point": "the products' complex", "molecules": "SiH₇NO₄ + SiH₄O₄ + 2 H₂O", "free_energy_at_25_C_kJ_per_mol": {"ωB97M-V": 44.9, "PBE0-D3(BJ)": 42.2, "r²SCAN-D4": 37.0, "LC-ωPBE-D3(BJ)": 45.2, "ωB97M-V in C-PCM": 50.2}, "energy_without_thermal_terms_by_ωB97M-V_kJ_per_mol": -49.5, "centre": "Si6", "centre's_charge": 1.86, "centre's_neighbours": [{"atoms": "Si6–O5", "group": "OH(Si), which leaves", "length_ang": 4.005, "bond_order": 0, "charge": -0.93, "hydrogen_bonds_accepted": 1}, {"atoms": "Si6–O7", "group": "OH", "length_ang": 1.675, "bond_order": 0.7, "charge": -0.92, "hydrogen_bonds_accepted": 0}, {"atoms": "Si6–O8", "group": "OH", "length_ang": 1.768, "bond_order": 0.56, "charge": -0.85, "hydrogen_bonds_accepted": 2}, {"atoms": "Si6–O9", "group": "OH", "length_ang": 1.672, "bond_order": 0.68, "charge": -0.89, "hydrogen_bonds_accepted": 1}, {"atoms": "Si6–N10", "group": "NH₃", "length_ang": 1.969, "bond_order": 0.42, "charge": -0.76, "hydrogen_bonds_accepted": 0}, {"atoms": "Si6–O11", "group": "OH", "length_ang": 1.673, "bond_order": 0.71, "charge": -0.92, "hydrogen_bonds_accepted": 0}]}], "barrier": {"at_25_C_kJ_per_mol": {"ωB97M-V": 100.2, "PBE0-D3(BJ)": 92.2, "r²SCAN-D4": 88.1, "LC-ωPBE-D3(BJ)": 100.0, "ωB97M-V in C-PCM": 100.1}, "range_over_the_methods_kJ_per_mol": 12.1, "that_range_as_percent_of_ωB97M-V's_barrier": 12, "by_ωB97M-V_it_runs": "from the separate reactants to saddle 2", "its_parts_by_ωB97M-V_kJ_per_mol": {"energy_in_a_vacuum": 17.6, "the_continuum": -2.5, "zero_point_energy": 20.5, "thermal_enthalpy": -9.3, "minus_T_times_entropy": 73.8}, "the_same_rise_by_the_structures'_B3LYP-D4_kJ_per_mol": 82.0}, "rates": [{"celsius": 25, "barrier_by_ωB97M-V_kJ_per_mol": 100.2, "log10_of_the_rate_per_second_with_1_mol_per_L_of_etchant": {"ωB97M-V": -4.8, "PBE0-D3(BJ)": -3.4, "r²SCAN-D4": -2.6, "LC-ωPBE-D3(BJ)": -4.7, "ωB97M-V in C-PCM": -4.8}, "log10_of_the_dilute_rate_constant_from_the_separate_reactants_by_ωB97M-V_L_per_mol_s": -4.8}, {"celsius": 80, "barrier_by_ωB97M-V_kJ_per_mol": 113.5, "log10_of_the_rate_per_second_with_1_mol_per_L_of_etchant": {"ωB97M-V": -3.9, "PBE0-D3(BJ)": -2.7, "r²SCAN-D4": -1.7, "LC-ωPBE-D3(BJ)": -3.9, "ωB97M-V in C-PCM": -3.9}}], "net_reaction": {"about": "That bond's reaction with the neutral reagent, between separate molecules in the continuum with no explicit water, each at 1 mol/L but for water, which is pure. Against eight measured equilibria, ωB97M-V's net reactions are 28 kJ/mol (109%) too favourable for the four in which HF replaces a borate's OH, and 6 (47%) off on average for the rest.", "smiles": "N + O[Si](O)(O)O[Si](O)(O)O >> N[Si](O)(O)O + O[Si](O)(O)O", "free_energy_at_25_C_kJ_per_mol": {"ωB97M-V": 44.4, "PBE0-D3(BJ)": 42.4, "r²SCAN-D4": 46.5, "LC-ωPBE-D3(BJ)": 43.0, "CCSD(T)": 46.6, "ωB97M-V in C-PCM": 51.0}, "energy_without_thermal_terms_by_ωB97M-V_kJ_per_mol": 54.8}, "other_saddles_or_held_points": {"about": "These are the structures' own B3LYP-D4 energies, with no thermal terms, above the reactants' complex. None is on the paths above.", "list": [{"between": ["the products' complex", "an adduct"], "is_a_saddle": true, "energy_kJ_per_mol": 102.7, "changing_bonds_ang": ["O–Si 2.31"]}, {"between": ["intermediate 1", "an adduct"], "is_a_saddle": true, "energy_kJ_per_mol": 109.0, "changing_bonds_ang": ["O–H 1.25", "O–H 1.18", "O–H 1.03", "O–H 1.56"]}]}, "starts_in_the_search": 10163, "series": ["Si–OSi(OH)₃, with OH or F on the centre, in which what changes is the number of F groups on the centre", "Si(OH)–OSi(OH)₃, with OH or OSi(OH)₃ on the centre, in which what changes is the number of OSi(OH)₃ groups on the centre", "Si(OH)₃ bound to another Si through O, in which what changes is the group that leaves", "Si(OH)₃ bound to a glass's dopant through O, in which what changes is the group that leaves", "Si–OSi(OH)₃, with OH or CH₃ on the centre, in which what changes is the number of CH₃ groups on the centre", "M(OH)₃–OM(OH)₃, in which what changes is the element M", "M(OH)₃–OSi(OH)₃, in which what changes is the element M", "Si(OH)₃–OSi(OH)₃ with each etchant"], "structures_ang": {"the separate cluster": ["O -1.557 0.473 2.389", "Si -0.546 -0.387 1.442", "O -1.241 -1.705 0.764", "O 0.661 -0.760 2.476", "O -0.027 0.503 0.187", "Si 0.542 0.548 -1.333", "O -0.601 0.223 -2.450", "O 1.672 -0.627 -1.416", "O 1.112 2.045 -1.658", "H -2.380 0.815 2.008", "H -1.608 -2.391 1.341", "H 1.400 -1.299 2.157", "H -1.300 0.872 -2.620", "H 2.145 -0.771 -2.250", "H 1.728 2.463 -1.038"], "the reactants' complex": ["O 1.849 -2.082 -2.201", "Si 1.084 -1.205 -1.028", "O 2.105 -0.222 -0.328", "O 0.339 -2.261 0.034", "O -0.206 -0.463 -1.733", "Si -1.400 0.625 -1.577", "O -2.762 -0.046 -0.982", "O -1.701 1.159 -3.096", "O -0.947 1.833 -0.565", "N 1.660 0.306 2.255", "O -2.015 -1.488 1.214", "O -1.093 0.992 2.142", "O 1.654 2.345 -0.629", "H 1.319 -2.717 -2.705", "H 1.891 0.064 1.233", "H 0.917 -2.804 0.591", "H -2.648 -0.588 -0.161", "H -2.379 1.840 -3.222", "H 0.010 2.129 -0.619", "H 0.651 0.579 2.310", "H 2.244 1.085 2.575", "H 1.831 -0.503 2.860", "H -1.186 -1.896 0.862", "H -2.538 -2.210 1.593", "H -1.487 0.107 1.985", "H -1.086 1.399 1.248", "H 1.983 2.651 -1.488", "H 1.908 1.370 -0.570"], "saddle 1": ["O -1.354 2.279 0.885", "Si -1.698 0.687 0.797", "O -1.172 -0.176 2.076", "O -3.335 0.620 0.790", "O -1.073 0.087 -0.579", "Si 0.021 -0.794 -1.409", "O 1.127 -1.693 -0.557", "O 1.044 0.487 -1.815", "O -0.377 -1.271 -2.935", "N -1.471 -2.559 -0.761", "O 1.024 2.724 -0.336", "O 2.492 1.955 1.850", "O 1.471 -0.590 2.045", "H -0.512 2.561 0.445", "H -0.188 -0.343 2.135", "H -3.757 -0.242 0.914", "H 0.874 -2.592 -0.305", "H 1.861 0.262 -2.282", "H -0.936 -2.052 -3.037", "H -1.297 -3.506 -1.109", "H -1.502 -2.626 0.260", "H -2.417 -2.308 -1.058", "H 1.078 1.949 -0.958", "H 1.199 3.516 -0.866", "H 2.040 2.308 1.046", "H 3.439 1.993 1.646", "H 1.889 0.304 1.969", "H 1.528 -0.979 1.148"], "intermediate 1": ["O -1.281 3.394 0.617", "Si -0.933 1.832 0.250", "O -1.637 1.497 -1.190", "O -1.474 0.775 1.393", "O 0.673 1.730 0.250", "Si 1.902 0.509 0.345", "O 2.961 1.480 1.203", "O 0.962 -0.627 1.160", "O 2.069 0.342 -1.315", "N 3.336 -0.857 0.448", "O -2.012 -1.168 -1.600", "O 0.022 -2.607 -0.535", "O -3.493 -0.856 0.697", "H -2.208 3.672 0.582", "H -1.755 0.543 -1.426", "H -2.278 0.221 1.195", "H 2.592 2.354 1.397", "H 0.079 -0.293 1.426", "H 1.481 0.923 -1.817", "H 3.566 -1.094 1.417", "H 3.072 -1.730 -0.016", "H 4.202 -0.536 0.007", "H -1.249 -1.727 -1.291", "H -2.292 -1.533 -2.452", "H 0.729 -2.825 -1.163", "H 0.424 -1.952 0.084", "H -4.339 -0.414 0.527", "H -3.118 -1.051 -0.194"], "saddle 2": ["O -2.507 0.425 -0.737", "Si -1.195 1.278 -1.335", "O -1.058 2.703 -0.532", "O -1.529 1.793 -2.869", "O 0.033 0.283 -1.189", "Si 0.304 -1.297 0.928", "O 0.992 -2.278 -0.153", "O 1.169 -0.024 1.460", "O -1.307 -1.186 1.016", "N 0.516 -2.391 2.415", "O -0.293 2.306 2.059", "O 2.392 1.170 -0.561", "O 0.711 -1.661 -2.733", "H -3.333 0.898 -0.557", "H -0.802 2.624 0.422", "H -1.638 1.113 -3.550", "H 0.942 -2.114 -1.136", "H 1.730 0.472 0.794", "H -1.827 -0.624 0.385", "H 1.499 -2.651 2.567", "H 0.194 -1.940 3.281", "H -0.011 -3.270 2.330", "H -1.049 2.099 2.630", "H 0.202 1.461 1.976", "H 1.496 0.933 -0.959", "H 2.401 2.136 -0.494", "H 1.547 -1.452 -3.176", "H 0.420 -0.805 -2.282"], "the products' complex": ["O -1.437 2.818 -0.840", "Si -1.166 1.587 -1.867", "O -1.787 2.138 -3.282", "O -1.917 0.188 -1.475", "O 0.456 1.311 -1.907", "Si 0.476 -1.170 1.237", "O -0.986 -1.232 2.052", "O -0.205 -1.573 -0.344", "O 1.039 0.314 0.710", "N 1.245 -0.677 2.982", "O 1.509 -2.484 1.302", "O 1.265 -1.141 -2.620", "O -0.228 2.610 1.574", "H 0.275 1.779 1.401", "H -1.914 1.503 -4.001", "H -1.351 -0.504 -1.040", "H -1.755 -1.409 1.490", "H -0.622 -2.446 -0.396", "H 0.925 0.554 -0.232", "H 0.834 0.183 3.356", "H 1.099 -1.405 3.687", "H 2.255 -0.521 2.922", "H 0.776 0.474 -2.341", "H 1.512 -3.040 0.509", "H 0.763 -1.451 -1.826", "H 0.830 -1.558 -3.379", "H -0.866 2.377 2.266", "H -1.025 2.775 0.063"]}, "run_times": ["search by a learned potential (OrbMol-v2) plus a model of solvation (28 atoms): 1,078 s on 32 vCPUs (AMD EPYC).", "convergence of saddles, with the descents to their ends, by B3LYP-D4 in C-PCM water, in PySCF, 4 runs (28 atoms): 761 to 966 s each on 8 vCPUs (AMD EPYC).", "relaxation of the lowest candidates by B3LYP-D4 in C-PCM water, in PySCF, 4 runs (15 to 28 atoms): 308 to 476 s each on 8 vCPUs (AMD EPYC, Intel Xeon).", "vibrations by B3LYP-D4 in C-PCM water, in PySCF, 5 runs (28 atoms): 558 to 817 s each on 32 vCPUs (AMD EPYC).", "def2-TZVPD single points in PySCF, in four functionals in SMD water, and in ωB97M-V also in C-PCM and a vacuum, 7 runs (28 atoms): 563 to 822 s each on 8 vCPUs (AMD EPYC, Intel Xeon).", "search by a learned potential (OrbMol-v2) plus a model of solvation, 2 runs (13 to 15 atoms): 152 to 248 s each on 16 vCPUs (AMD EPYC).", "vibrations by B3LYP-D4 in C-PCM water, in PySCF (15 atoms): 172 s on 16 vCPUs (AMD EPYC).", "relaxation of the lowest candidates by B3LYP-D4 in C-PCM water, in PySCF, 4 runs (4 to 13 atoms): 19 to 100 s each on 4 vCPUs (AMD EPYC, Intel Xeon).", "vibrations by B3LYP-D4 in C-PCM water, in PySCF, 4 runs (4 to 13 atoms): 12 to 175 s each on 4 vCPUs (AMD EPYC).", "search by a learned potential (OrbMol-v2) plus a model of solvation, 3 runs (4 to 10 atoms): 14 to 237 s each on 4 vCPUs (AMD EPYC).", "def2-TZVPD single points in PySCF, in four functionals in SMD water, and in ωB97M-V also in C-PCM and a vacuum, 5 runs (4 to 15 atoms): 14 to 320 s each on 4 vCPUs (AMD EPYC, Intel Xeon)."]}